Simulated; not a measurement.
{"formula": "Cs4CePm3S8", "space_group": "R-3m", "property": "band gap", "method": {"name": "HSE06, without phonons or spin–orbit coupling", "program": "our DFT code", "known_error": "We have no test on such magnets, and in our tests on 44 magnetic insulators of 3d metals HSE06 missed the measured gap by 0.7 eV on average."}, "notes": ["Whether the gap is direct is left open, since the calculated cell is nearly 4 copies of a smaller one, whose bands it folds together.", "Real 4f levels can lie within the gap, and absorb light below it.", "The remaining notes are on the crystal's structure and ground state.", "Pm is calculated as trivalent, with its 4f electrons held in the core, so their moment and levels are left out. Its PAW file is pslibrary's, regenerated with an added f projector that was set by agreement with VASP.", "r²SCAN leaves the 4f electron of trivalent Ce at the Fermi level, which can make an insulator a metal. A partly filled 4f shell has several states in r²SCAN, and a calculation can end in one that is up to 0.1 eV per atom above the lowest.", "r²SCAN+rVV10 can choose the wrong magnetic order, or give one to a crystal that really has none."], "caution": "The crystal's structure or ground state is in some doubt; see the notes after the results.", "structure": {"cell": {"a": 8.392, "c": 24.12}, "sites": [["Cs", "3a", 0, 0, 0], ["Cs", "9e", 0.5, 0, 0], ["Ce", "3b", 0, 0, 0.5], ["Pm", "9d", 0.5, 0, 0.5], ["S", "6c", 0, 0, 0.2291], ["S", "18h", 0.1652, 0.8348, 0.1041]], "relaxed_in": "r²SCAN+rVV10", "starting_structure": "a calculated one from the Alexandria database"}, "values": {"band_gap_eV": 2.72, "gap_type": null, "least_direct_gap_eV": null}, "ground_state": {"method": "r²SCAN+rVV10", "program": "our DFT code", "energy_above_hull_meV_per_atom": 3, "band_gap_eV": 0.54, "magnetic_order_without_the_4f_moments_of_Pm": "ferromagnetic", "kind_of_order_is_decided_in_this_method": false}, "notes_on_the_results": {"notes": ["The remaining notes are on the crystal's structure and ground state.", "The magnetic order is undecided, since the lowest states are too close to rank with confidence. The spins lie 8.4 Å or more apart and hardly couple, so they would be paramagnetic at all but the lowest temperatures."]}, "run_times": {"this_property": ["Our DFT code, HSE06 single point with band energies (16 atoms, 16 k-points, bands at 3 k-points, spin-polarised): 2.1 min on 16 vCPUs (AMD EPYC)."]}}